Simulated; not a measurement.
{"formula": "Zr3NbN4", "space_group": "R-3m", "property": "relaxed structure and formation energy", "method": {"name": "r²SCAN", "program": "dft", "known_error": "On compounds other than oxides and halides in our tests, it missed measured formation enthalpies by 0.06 eV per atom and volumes by 1.6% on average. Its competing phases and elements may have used any of our builds. Put on one zero, their energies agreed within 0.13 meV per atom in nine of ten, but about one magnetic run in fifty ended in another state."}, "notes": ["A learned potential took the relaxation's first steps, and DFT finished it. No distortion of lower symmetry was looked for, except any that an order of spins or orbitals brings, so the crystal may be unstable against one.", "The hull is built from a list of measured and predicted phases of these elements, in the same method. Most of those were relaxed by a learned potential and then loosely by DFT, which in a few left the potential's cell as it was.", "In our tests the cohesive energies of 22 transition metals missed by 0.4 eV per atom on average, and a compound carries its elements' errors in proportion.", "The states at the Fermi level are averaged over about 0.1 eV.", "A label such as Zr1 counts that element's sites, in the structure's order.", "The formation energy is relative to ω-Zr (lower in r²SCAN than its usual form), bcc Nb and N₂ molecules.", "Our list of phases has no other structure of this formula, so none was compared."], "values": {"formation_energy_eV_per_atom": -1.732, "energy_above_hull_meV_per_atom": 67, "cohesive_energy_eV_per_atom": 7.06, "band_gap_eV": 0.0, "states_at_fermi_level_per_eV_per_atom": 0.35, "unenhanced_sommerfeld_coefficient_mJ_per_K2_per_mol_of_atoms": 0.82, "density_g_per_cm3": 7.5, "volume_Å3_per_atom": 11.7, "magnetic_order": "none", "dimensions_of_bonding": 3, "is_polar": false, "nearest_neighbours_Å": {"Nb–N": 2.24, "Zr–N": 2.26}, "neighbours": {"Zr1": "6 N at 2.29 Å and 12 Zr (6 at 3.22 and 6 at 3.25 Å) [ZrN₆ octahedron]", "Zr2": "6 N (3 at 2.26 and 3 at 2.28 Å), 3 Nb at 3.15 Å and 9 Zr (6 at 3.22 and 3 at 3.25 Å) [ZrN₆ octahedron]", "Nb": "6 N at 2.24 Å, 6 Zr at 3.15 Å and 6 Nb at 3.22 Å [NbN₆ octahedron]", "N1": "3 Nb at 2.24 Å and 3 Zr at 2.26 Å", "N2": "6 Zr (3 at 2.28 and 3 at 2.29 Å)"}, "lowest_mixture_of_other_formulas": [{"formula": "ZrN", "space_group": "P6_3/mmc", "share_of_atoms": 0.75, "formation_energy_eV_per_atom": -1.953, "structure_is_from": "our own calculations"}, {"formula": "NbN", "space_group": "P-62m", "share_of_atoms": 0.25, "formation_energy_eV_per_atom": -1.338, "structure_is_by_analogy": true}], "energy_above_that_mixture_meV_per_atom": 67}, "structure": {"cell": {"a": 3.219, "c": 31.3}, "sites": [["Zr", "3a", 0, 0, 0], ["Zr", "6c", 0, 0, 0.248], ["Nb", "3b", 0, 0, 0.5], ["N", "6c", 0, 0, 0.1266], ["N", "6c", 0, 0, 0.3763]], "relaxed_in": "r²SCAN", "before_relaxation": {"source": "a calculated one from the Alexandria database", "space_group": "R-3m", "cell": {"a": 3.237, "c": 31.632}, "sites": [["Zr", "3a", 0, 0, 0], ["Zr", "6c", 0, 0, 0.2483], ["Nb", "3b", 0, 0, 0.5], ["N", "6c", 0, 0, 0.1264], ["N", "6c", 0, 0, 0.3762]]}}, "notes_on_the_results": {"notes": ["Through its 6 N, Zr1 shares edges with 12 Zr, and corners with 6 Zr (Zr–N–Zr 180°). Through its 6 N, Zr2 shares edges with 9 Zr and 3 Nb, and corners with 3 Zr (Zr–N–Zr 180°) and 3 Nb. Through its 6 N, Nb shares edges with 6 Zr and 6 Nb, and corners with 6 Zr.", "The ZrN in the mixture lies 16 meV per atom below a measured form, which is in space group Fm-3m (COD 1538058).", "No lower state came from starting with parallel or opposed spins."]}, "run_times": {"relaxation_and_ground_state": ["The learned potential PET-MAD, first guess at the structure, which DFT may not use (8 atoms): 12 s on 4 vCPUs (Intel Xeon).", "r²SCAN single point, 7 runs (8 atoms): from 5 s (432 k-points, light settings) to 11 s (1,024 k-points) on 4 vCPUs (AMD EPYC), summing to 58 s.", "r²SCAN single point, 3 runs (16 atoms, spin-polarised, light settings): from 8 s to 13 s (both of those: 256 k-points) on 16 vCPUs (AMD EPYC), summing to 33 s.", "r²SCAN relaxation (8 atoms, 432 k-points, 5 steps): 8 s on 4 vCPUs (AMD EPYC).", "r²SCAN relaxation (8 atoms, 1,024 k-points, 4 steps): 7 s on 16 vCPUs (AMD EPYC).", "r²SCAN single point with band energies (8 atoms, 432 k-points, bands at 208 k-points): 10 s on 4 vCPUs (AMD EPYC).", "Together these used 17 vCPU-minutes."]}}